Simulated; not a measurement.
{"formula": "Pd4ZnIn3", "space_group": "P4/mmm", "property": "optical response and colour of a metal", "method": {"name": "r²SCAN", "program": "dft", "known_error": "In our tests on 21 metals, its reflectance near 633 nm missed the measured one by 4 percentage points in the median, but by 19 to 28 in copper, TiN and AuAl₂, and in an earlier test by 38 in VN."}, "notes": ["The spectrum is that of independent particles, without local fields or spin–orbit coupling. The free electrons' damping isn't calculated, but taken as 0.1 eV. The transitions between bands are smeared by 0.1 eV, and their lifetimes, which would smooth peaks and dips, are left out.", "A reflectance is a flat surface's at normal incidence, and the colour is that of its mirror reflection in daylight. They and ε are means over polarisations. The film is free-standing and has that mean ε, and the sunlight is AM1.5G. The sphere is far smaller than the wavelength, and a value for a range is a mean over photon energy.", "The lowest plasmon is taken as the first energy at which ε₁ rises through zero with an ε₂ under 2, or under 5 if that zero is sharp. The strongest peak of energy loss can lie far higher. Over 8 eV ε₁ often grazes zero, so the plasmon can be many eV wide, and another zero could have counted. Its energy hasn't been tested against measurement."], "values": {"unscreened_plasma_energy_of_free_electrons_eV": 7.2, "least_unscreened_plasma_energy_over_polarisations_eV": 6.5, "polarisation_of_plasmon_and_onset": "across c", "lowest_plasmon_eV": 11.83, "interband_onset_eV": null, "reflectance_percent": {"450 nm": 39, "550 nm": 41, "633 nm": 68, "650 nm": 74}, "permittivity_at_633_nm": {"ε1": -6.1, "ε2": 4.0}, "interband_ε2": {"0.5 eV": 79, "0.75 eV": 21, "1 eV": 8.3, "1.25 eV": 4.3, "1.5 eV": 2.6, "2 eV": 3.6, "3 eV": 8.0, "5 eV": 6.8}, "plasmonic_quality_−ε1/ε2_at_633_nm": 1.5, "colour_CIELAB": {"L*": 73, "a*": 17, "b*": 8, "C*": 18}, "sunlight_absorbed_by_an_opaque_piece_percent": 28, "daylight_through_a_10_nm_film_percent": 55, "width_of_hyperbolic_range_eV": 0.0, "absorption_of_a_small_sphere_in_water_um2_per_um3": {"400 to 700 nm": 32, "700 to 1350 nm": 2.0}, "mean_interband_ε2_from_800_to_2500_nm": 16}, "structure": {"cell": {"a": 3.199, "c": 12.951}, "sites": [["Pd", "2g", 0, 0, 0.1114], ["Pd", "2g", 0, 0, 0.3684], ["Zn", "1c", 0.5, 0.5, 0], ["In", "1d", 0.5, 0.5, 0.5], ["In", "2h", 0.5, 0.5, 0.2388]], "relaxed_in": "r²SCAN", "starting_structure": "a calculated one from the Alexandria database"}, "ground_state": {"method": "r²SCAN", "program": "dft", "energy_above_hull_meV_per_atom": 22, "magnetic_order": "none"}, "notes_on_the_results": {"notes": ["The free electrons' plasma energy is 7.20 eV (7.5 across c and 6.5 along c). The plasmon is given for light polarised across c, where the crystal conducts best. That polarisation's ε₁ first rises through zero at 2.44 eV, but with an ε₂ of 6.8 that is too damped to count as a plasmon. The lowest zero that is sharp, or has little loss, is the plasmon at 11.83 eV.", "Up to 8 eV, the mean ε₂ of the transitions between bands has local peaks of 8.4 at 2.8 eV and 8.5 at 4.6 eV. For light polarised across c, the ε₂ of the transitions between bands is already over 1 at 0.3 eV, the lowest energy that is looked at, so no onset is given. A clear window, in which it stays under 1 just above the plasmon, is looked for only where the plasmon lies under 5 eV.", "At 633 nm, depending on the polarisation, it reflects 67% across c and 72% along c, a contrast of 5 points.", "Between 0.5 and 5 eV, a small sphere of it in water absorbs with its most prominent peak at 2.08 eV, where its cross-section for each volume is 47 μm² per μm³ and ε is −3.7 + 4.7i for the polarisation that absorbs most. By 5 eV that cross-section has risen further, to 61. The sphere's plasmon needs ε₁ near −3.5 and a small ε₂.", "From 2.98 eV to 3.81 eV, ε₁ is negative for one polarisation and positive for another, and that is the widest of several such stretches. But to count as hyperbolic it has to be larger in size than ε₂ in both, and no such range is 0.05 eV wide. Within that stretch it comes nearest at 3.75 eV, where ε is 0.33 + 7.0i across c and −0.31 + 6.6i along c."]}, "run_times": {"this_property": ["r²SCAN single point with independent-particle optics (8 atoms, 484 k-points, 242-point k-mesh for the optics, 124 bands, k·p interpolation between the k-points): 1.8 min on 4 vCPUs (AMD EPYC)."]}}